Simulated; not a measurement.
{"formula": "K2LaAcO4", "space_group": "P2/m", "property": "band gap under pressure", "method": {"name": "r²SCAN, from cells of slightly less and more volume with the shape and atoms relaxed, at 0 K", "program": "dft", "known_error": "In our tests of r²SCAN on nine mostly stiff crystals without moments, the gap's dE/d ln V was on average 1.0 eV from the measured one and its dE/dP 7 meV per GPa, though a soft crystal's error per GPa can be many times that."}, "notes": ["The slopes leave out spin–orbit coupling, which can change them.", "The remaining notes are on the crystal's structure and ground state.", "The gap in r²SCAN is typically 20 to 30% too narrow, by our tests.", "With spin–orbit coupling a gap in r²SCAN is usually too narrow, so it needn't be nearer the real one than the gap without."], "caution": "Some of these results are doubtful; see the notes after them.", "structure": {"cell": {"a": 6.56, "b": 3.785, "c": 6.614, "beta": 109.29}, "sites": [["K", "1a", 0, 0, 0], ["K", "1e", 0.5, 0.5, 0], ["La", "1f", 0, 0.5, 0.5], ["Ac", "1g", 0.5, 0, 0.5], ["O", "2m", 0.2252, 0, 0.6943], ["O", "2n", 0.2606, 0.5, 0.3035]], "relaxed_in": "r²SCAN", "starting_structure": "a calculated one from the Alexandria database"}, "values": {"gap_slope_with_pressure_meV_per_GPa": null, "gap_slope_with_log_volume_eV": null, "least_direct_gap_slope_with_log_volume_eV": null, "hydrostatic_bulk_modulus_GPa": 62.3}, "ground_state": {"method": "r²SCAN", "program": "dft", "energy_above_hull_meV_per_atom": 5, "band_gap_eV": 3.93, "band_gap_with_spin_orbit_eV": 3.7, "magnetic_order": "none"}, "notes_on_the_results": {"notes": ["With 2% less and more volume (steps of 0.02 in ln V), and the shape and atoms relaxed, the pressure changes by +1.30 and −1.19 GPa, which is a bulk modulus of 62.3 GPa. Each 1% of volume changes a by 0.21%, b by 0.22% and c by 0.54%, and the angles too.", "The r²SCAN gap changes by +17 meV when squeezed and by −80 meV when stretched. Those make no single slope. The squeezed side alone gives a dE/d ln V of −0.86 eV and the stretched side −4.02, and neither counts as a result.", "The least direct gap changes by −39 meV when squeezed and by −40 meV when stretched. Those make no single slope. The squeezed side alone gives a dE/d ln V of 1.93 eV and the stretched side −1.99, and neither counts as a result."]}, "run_times": {"this_property": ["r²SCAN relaxation in a fixed cell, 7 runs (8 atoms, 250 k-points): from 6 s (1 step) to 38 s (6 steps) on 16 vCPUs, summing to 2.9 min.", "r²SCAN single point with band energies, 3 runs (8 atoms, 54 k-points, bands at 72 k-points): 13 to 22 s each on 4 vCPUs (Intel Xeon), summing to 57 s.", "Together these used 50 vCPU-minutes."]}}